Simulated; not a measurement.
{"formula": "CoI2", "space_group": "C2/m", "property": "relaxed structure and ground state", "method": {"name": "rVV10", "program": "VASP 6.6.1", "in_general": "The crystal is relaxed with density functional theory in VASP, a plane-wave PAW code, using rVV10, a nonlocal van der Waals functional, with spin. DFT starts from a learned potential's guess (PET-MAD or PET-OMat) where that lies near the starting structure, and from the starting structure too where the guess goes far. A few collinear magnetic orders are tried wherever a moment survives, and the relaxation keeps the starting symmetry unless such an order lowers it. All this is at 0 K, for perfectly ordered crystals, without zero-point energy, spin–orbit coupling or a Hubbard U. VASP gives the energies, forces and stresses, and our own optimiser moves the atoms and the cell, with the stress corrected for the finite cutoff.", "caveats": ["This functional's exchange is a GGA's, which makes a magnetic insulator's gap far too narrow, or closes it. In our test rev-vdW-DF2 gave NiCl₂ 1.0 eV, where HSE06 gave 4.2.", "The ground state's runs didn't search the filling of the open d or f shell, so a state of lower energy, perhaps with a gap, may have been missed."]}, "notes": ["This functional's exchange is a GGA's, which makes a magnetic insulator's gap far too narrow, or closes it. In our test rev-vdW-DF2 gave NiCl₂ 1.0 eV, where HSE06 gave 4.2."], "structure": {"cell": {"a": 6.996, "b": 3.893, "c": 6.325, "beta": 92.54}, "sites": [["Co", "2a", 0, 0, 0], ["I", "4i", 0.3371, 0, 0.7643]], "relaxed_in": "rVV10", "starting_structure": "a calculated one from the Materials Project", "before_relaxation": {"space_group": "P-3m1", "cell": {"a": 3.892, "c": 6.634}, "sites": [["Co", "1a", 0, 0, 0], ["I", "2d", "1/3", "2/3", 0.2228]]}}, "values": {"volume_Å3_per_atom": 28.68, "density_g_per_cm3": 6.04, "formation_energy_eV_per_atom": -0.004, "band_gap_eV": 0.0, "magnetic_order": "antiferromagnetic", "net_spin_moment_μB_per_formula_unit": 0.0, "largest_atomic_spin_moment_μB": 1.34}, "measured": ["Measured at an unlisted temperature, in space group P-3m1: a = 3.960 Å and c = 6.650 Å (Wyckoff, Crystal Structures, volume 1, 1963; COD 9009100). The relaxed volume is 4.7% smaller. Only the cell is compared, since that entry's coordinates are uncertain. The relaxed crystal is less symmetric than the measured one: its cell's shape differs by strains of up to 4.2%."], "notes_on_the_results": {"notes": ["Relaxed CoI₂: space group C2/m, 3 atoms in the primitive cell, 28.68 Å³ per atom, 6.04 g/cm³", "The crystal began in space group P-3m1 with 3 atoms in the primitive cell, and lost some of that symmetry.", "Neighbours: Co has 6 I (4 at 2.68 and 2 at 2.85 Å) [CoI₆ octahedron, angles 87 to 93°]. I has 3 Co (2 at 2.68 and 1 at 2.85 Å). The shortest Co–Co distance is 3.89 Å.", "The strongest bonds, judged by their lengths, form layers, and the shortest contact between those is I–I at 4.01 Å.", "Formation energy: −0.004 eV per atom, from ferromagnetic hcp Co (space group P6_3/mmc) and solid I₂ (space group Cmce).", "Magnetism: antiferromagnetic, with no net moment. Spins are parallel out to 3.89 Å, and opposed in all of the Co–Co pairs at 4.00 Å. The moments within atomic spheres, whose radii are about 0.4 of each atom's shortest bond and so grow with it, are Co ±1.34, I ±0.04 μB.", "This is the lowest state found from 15 collinear starts. On the structure relaxed from parallel spins, rougher runs with fewer k-points give the states these energies in meV per Co, by the share of Co–Co pairs that are opposed: this order (2/3 at 3.93 Å, all at 6.26 Å and 2/3 at 6.81 Å), −3.2; parallel (1.0 μB on Co), 0; 2/3 at 3.93 Å, none at 6.26 Å and 1/3 at 6.81 Å, +2.7; 2/3 at 3.93 Å, none at 6.26 Å and 2/3 at 6.81 Å, +10.0. With each relaxed and with the full k-points, this state lies 15.3 meV per Co below parallel spins. The list leaves out further states, from +14.6 up.", "This order ends lower than in the list, after a relaxation that strains the crystal by up to 4.1%.", "Band gap (rVV10): none, so it is a metal. The density of states at the Fermi level, averaged over about 0.1 eV, is 1.20 per eV per atom."]}, "run_times": {"this_calculation": ["VASP, rVV10 single point, 20 runs (light settings): from 10 s (3 atoms, 240 k-points) to 2.4 min (12 atoms, 60 k-points, spin-polarised) on 16 vCPUs, summing to 18 min.", "The learned potential PET-OMat, finite-difference Hessian to precondition DFT's relaxation, 8 runs: from 6 s to 11 s (both of those: 3 atoms) on 4 vCPUs, summing to 72 s.", "VASP, rVV10 relaxation, 8 runs (spin-polarised): from 2.0 min (3 atoms, 288 k-points, 3 steps) to 16 min (6 atoms, 972 k-points, 6 steps) on 16 vCPUs, summing to 68 min.", "VASP, rVV10 single point with band energies (6 atoms, 972 k-points, bands at 204 k-points, spin-polarised): 8.7 min on 16 vCPUs (Intel Xeon).", "Together these used 25 vCPU-hours."]}}